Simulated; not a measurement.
{"formula": "Tb2O2Te", "space_group": "I4/mmm", "property": "Seebeck coefficient against doping and temperature", "of": {"carriers": "holes"}, "method": {"name": "Boltzmann equation at a constant relaxation time, on r²SCAN's bands with spin–orbit coupling", "program": "VASP 6.6.1 and BoltzTraP2 26.3.1", "known_error": "In our only tests with gaps over 1 eV in r²SCAN, on three oxides and TiCoSb, whose gaps reach 2.2 eV, it fell short of all 14 measured coefficients, typically by a third."}, "notes": ["The bands are VASP's, with its own PAW files, since our DFT code can't give spin–orbit coupling with the PAW files that we made to hold 4f in the core. So their gap without the coupling can differ from the ground state's.", "BoltzTraP2 interpolated the bands from 409 k-points that symmetry leaves distinct, and misses further points near the edges by about 1 meV.", "Each mass is that of one parabolic band with as many holes and the same conductivity or Seebeck coefficient.", "While one sign of carrier conducts, the coefficient depends on how the relaxation time changes with energy, and not on its length. The second set of values has scattering in proportion to the density of states, which in doped crystals missed measurements by more, nearly always falling short, and sometimes had the wrong sign.", "The highest power factor is sought among the dopings of 10¹⁷ to 10²¹ per cm³ that give the coefficient the carriers' own sign, and leave the Fermi level within 0.5 eV of the gap.", "Doping only moves the Fermi level in the static crystal's bands, which is crude at 10²¹ per cm³. Phonon drag and polarons are left out, and whether the crystal can be so doped or so heated isn't calculated.", "The remaining notes are on the crystal's structure and ground state.", "Tb is calculated as trivalent, with its 4f electrons held in the core, so their moment and levels are left out. Its PAW file is pslibrary's, regenerated with an added f projector that was set by agreement with VASP.", "Tb's filled 4f level can really lie above the anions' bands, and narrow the gap greatly.", "The gap in r²SCAN is typically 20 to 30% too narrow, by our tests.", "The ground state's values with spin–orbit coupling are our DFT code's without it, plus the changes that VASP finds in r²SCAN, since our DFT code can't add it with our PAW files that hold 4f electrons in the core."], "caution": "Some of these results are doubtful; see the notes after them.", "structure": {"cell": {"a": 3.932, "c": 12.508}, "sites": [["Tb", "4e", 0, 0, 0.3377], ["O", "4d", 0, 0.5, 0.25], ["Te", "2a", 0, 0, 0]], "relaxed_in": "r²SCAN", "starting_structure": "a measured one from the Crystallography Open Database"}, "values": {"net_doping_per_cm3": [1e+18, 1e+19, 1e+20, 1e+21], "seebeck_coefficient_microvolt_per_K": {"300 K": [625, 427, 233, 69], "600 K": [702, 504, 307, 122], "900 K": [743, 546, 348, 156]}, "seebeck_coefficient_with_scattering_by_density_of_states_microvolt_per_K": {"300 K": [580, 384, 199, 50], "600 K": [670, 472, 276, 100], "900 K": [717, 520, 324, 140]}, "seebeck_coefficient_by_axis_microvolt_per_K": {"a": {"300 K": [626, 428, 234, 70], "600 K": [703, 504, 307, 123], "900 K": [744, 546, 349, 157]}, "c": {"300 K": [608, 410, 218, 65], "600 K": [687, 488, 292, 108], "900 K": [723, 525, 327, 131]}}, "conductivity_over_relaxation_time_1e18_per_ohm_m_s": {"300 K": [0.06, 0.6, 5.9, 55], "600 K": [0.057, 0.57, 5.6, 53], "900 K": [0.054, 0.54, 5.4, 51]}, "conductivity_over_relaxation_time_by_axis_1e18_per_ohm_m_s": {"a": {"300 K": [0.086, 0.86, 8.6, 81], "600 K": [0.082, 0.82, 8.2, 78], "900 K": [0.079, 0.78, 7.8, 75]}, "c": {"300 K": [0.0066, 0.066, 0.63, 5.0], "600 K": [0.0055, 0.055, 0.54, 4.7], "900 K": [0.0048, 0.048, 0.48, 4.2]}}, "undoped_seebeck_coefficient_microvolt_per_K": {"900 K": 534}, "undoped_seebeck_coefficient_with_scattering_by_density_of_states_microvolt_per_K": {"900 K": 369}, "undoped_seebeck_coefficient_by_axis_microvolt_per_K": {"a": {"900 K": 525}, "c": {"900 K": 911}}, "undoped_conductivity_over_relaxation_time_1e18_per_ohm_m_s": {"900 K": 0.0027}, "undoped_conductivity_over_relaxation_time_by_axis_1e18_per_ohm_m_s": {"a": {"900 K": 0.004}, "c": {"900 K": 0.00019}}, "undoped_carriers_of_each_sign_per_cm3": {"900 K": 3.8e+16}, "fermi_level_below_the_valence_band_top_eV": {"300 K": [-0.12, -0.06, 0.0, 0.13], "600 K": [-0.3, -0.18, -0.06, 0.11], "900 K": [-0.49, -0.32, -0.13, 0.09]}, "conductivity_mass_in_electron_masses": {"300 K": [0.47, 0.47, 0.48, 0.51], "600 K": [0.5, 0.5, 0.5, 0.53], "900 K": [0.52, 0.52, 0.53, 0.55]}, "seebeck_mass_in_electron_masses": {"300 K": [2.8, 2.8, 2.7, 2.4], "600 K": [2.5, 2.5, 2.5, 2.3], "900 K": [2.3, 2.3, 2.3, 2.2]}, "highest_power_factor_over_relaxation_time_1e10_W_per_m_K2_s": {"300 K": 38, "600 K": 84, "900 K": 130}, "doping_at_that_power_factor_per_cm3": {"300 K": 3e+20, "600 K": 6e+20, "900 K": 9e+20}, "seebeck_coefficient_at_that_power_factor_microvolt_per_K": {"300 K": 152, "600 K": 159, "900 K": 165}, "gap_of_these_bands_eV": 1.5}, "ground_state": {"method": "r²SCAN", "program": "our DFT code", "energy_above_hull_meV_per_atom": 0, "magnetic_order_without_4f_moments": "none"}, "notes_on_the_results": {"notes": ["The bands have a gap of 1.50 eV, against a gap of 1.53 eV without spin–orbit coupling. The 4f electrons of Tb are held in the core. That leaves out their moments, which would scatter the carriers, and their levels, which may lie in the gap and trap them.", "Within 0.3 eV of their top, the valence bands have maxima at a point near k = (0.41, 0, 0.01) (4 valleys) and at Γ (one valley, 0.08 eV lower). Here k is in the reciprocal axes of the conventional cell. Valleys with a barrier of under 15 meV between them count as one.", "The undoped values hang on the gap, and the coefficient above all on the assumption that electrons and holes have the same relaxation time. At 900 K they hold only for a perfect crystal, since a real one's defects can outnumber so few carriers. At 300 and 600 K the gap is too wide for the sums to give them.", "The values without an axis are for grains of all orientations side by side. It can conduct under 5% as well along c as it does at best, so the coefficient there is of little use."]}, "run_times": {"this_property": ["VASP, r²SCAN single point, 2 runs (5 atoms): 14 s (75 k-points, light settings) and 26 s (243 k-points) on 4 vCPUs (AMD EPYC).", "VASP, r²SCAN single point with band energies (5 atoms, 100 k-points, bands at 82 k-points): 82 s on 4 vCPUs (AMD EPYC).", "VASP, r²SCAN+SOC single point with band energies, 3 runs (5 atoms, 100 k-points): from 3.9 min (bands at 48 k-points) to 19 min (bands at 248 k-points) on 4 vCPUs (AMD EPYC), summing to 33 min.", "BoltzTraP2, band interpolation and Boltzmann transport (5 atoms, 3 bands, 409 irreducible k-points): 5 s on 4 vCPUs (AMD EPYC).", "BoltzTraP2, band interpolation and search for valleys (5 atoms, 3 bands, 409 irreducible k-points): 4 s on 4 vCPUs (AMD EPYC).", "Together these used 2.4 vCPU-hours."]}}